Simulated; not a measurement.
{"film": "amorphous In–Si oxide (In:Si = 14:1)", "defect": "one added H", "series": "Added H atoms in amorphous In–Si oxide (In:Si = 14:1), from site to site", "method": "Plane-wave PAW DFT in our DFT code, at the one k-point (¼, ¼, ¼) and at the film's own fixed lattice. r²SCAN found the structures, with the middle of a smooth cutoff at 330 eV in the searches and then at 540 eV. HSE06, DD-PBE0 and HISS are single points at those structures, at 510 eV. DD-PBE0 has 1/ε∞ = 0.252 of exact exchange, by the film's calculated ε∞, and HISS is a double range-separated hybrid. An even number of electrons was relaxed without spin, and then tested for a lower magnetic state in r²SCAN, but in the hybrids only at saddles with a narrow gap. \"HSE06, relaxed\" is no single point, but has each structure converged again in HSE06. At each charge DFT relaxed starting structures about the site, and for a full shell that stayed there a learned potential proposed more. The lowest form at the site was taken, which needn't be the lowest in the cell. Where hops were searched, it then settled, step by step, into any lower minimum that it reaches with its electrons kept, either over less than 0.2 eV or, if that minimum is no hop away, by a way no higher than its lowest hop. Values are for the settled form unless they say otherwise. H was searched throughout one sphere, of radius 3.5 Å about an O, so its forms lie at different places. At +1 it's a hydroxyl. At −1 it was searched as H⁻ on metal, and separately as a hydroxyl beside two electrons that metals trap within 4.2 Å of the H, and a level takes the lower of those in each method unless it says otherwise. That second search mostly began by drawing two metals together as the O between them made way, or by making room for a lone pair on any Sn, Sb or Ge. It had no learned potential, hops or settling, so how fast its form arises is unknown, and charge 0 wasn't started from it. A hop moves an O or H by over 1.5 Å to another site, or changes what an H is bonded to. It keeps any trapped electrons at every minimum and saddle on its way, and in r²SCAN has a barrier back of at least 0.15 eV. Its barrier is r²SCAN's highest saddle over the start, with no zero-point energy or correction for images. Where it has several, those within 0.1 eV of that one were tested too, and some lower ones, as where its prefactor is large. Its rate adds the waiting time over any of them that lengthens the wait by a quarter or more in some method. An untested one may still be the slowest. A rate is along that one way, and counts no time in any minimum but the start. A hop's end may fall further. A single hop may be undone, so these aren't the activation energies of diffusion. Climbing-image nudged elastic bands (NEBs) ran towards the likeliest neighbouring minima. A saddle was sought at each hump, and any that converged was relaxed down both sides, until saddles, or NEBs with no hump, joined the two ends, or a few rounds had run. The lowest hops found are given, with each sort of end in turn. Rates are from harmonic transition-state theory with quantum modes and no thermal expansion, times Skodje and Truhlar's tunnelling factor for a parabolic barrier. A prefactor is one saddle's rate divided by exp(−barrier/kT), so it includes the zero-point energy, which the barrier leaves out. Every method's rate has r²SCAN's prefactor, in which any other mode within 15 cm⁻¹ of zero counts as 15. The modes are the whole cell's, at the lower cutoff. Structures and charges are r²SCAN's. A metal counts as bonded to O and to H within 2.65 and 2.45 Å for In and 2.15 and 1.95 Å for Si. A bond to O is broken or made if it passes that by 0.15 Å on both sides. Coordinates are in Å from the O, the vacant site, the H or the middle of two H.", "film's_making": "The film is modelled by 6 cubic and periodic cells of 152 atoms, with no surface and no hydrogen of their own. They're fully oxidised (In at +3, Si at +4), so no cation dopes them, and they have no carriers. A learned potential cooled each from a melt, at 30 K/ps from 1,900 to 700 K, at no pressure. Its cations began mixed at random, and cells so small can't show whether they would separate. 1 more of this film's cells was dropped for beginning to crystallise. r²SCAN relaxed the cells to zero pressure, though a cube keeps a shear stress, mostly of 1 to 2 GPa, and aged them: it put a vacancy (neutral, and +2) or a proton at each O, or a hydride beside each metal atom, relaxed, undid that and relaxed again, and kept forms that were over 0.04 eV lower with no O–O or metal–metal bond. A wider search can still find lower ones. A sputtered or ALD film isn't made so, and its structure may differ.", "known_errors": "A random sample of defects was repeated, across some tens of amorphous oxides of In or Sn with various other cations. At the same structures, 55 r²SCAN barriers differed in VASP by 0.04 eV (root mean square; 5% of their mean). Against the RPA at the same structures, 227 barriers differed by 14% of their mean in r²SCAN, 8% in HSE06, 7% in DD-PBE0 and 18% in HISS (root mean squares). On average r²SCAN's were 7% lower, and HISS's 7% higher. The following tests are of the same methods in amorphous In–Ga–Zn oxides, and not in this film. At 34 sites r²SCAN's search was repeated with twice the effort and another seed. Of their 50 lowest barriers, 37 stayed within 0.05 eV. The rest moved by a median of 24%, and three several-fold, mostly as the defect began in another form. At the full cutoff and with opposite finite differences, 12 hops' r²SCAN prefactors moved by 0.08 of a decade (root mean square; 20%), but the harmonic approximation itself wasn't tested. Converged again in cells eight times as large, in r²SCAN at the lower cutoff, 61 barriers moved by 0.10 eV (root mean square; 12% of their mean), and most where the defect rearranges the film widely. Nine more had saddles whose filled level lay over r²SCAN's conduction edge or within 0.3 eV of it, and at least four of those ionised. Even with their electrons kept at the defect, the nine fell by 25% on average (17% in HSE06 at those structures), and two by over 75%. ", "lab_check": "Nothing that this method gives for defects in this film has been checked against measurements. Against six measured amorphous oxides with Sn or Mg, HSE06's gaps were on average 31% too narrow, and HISS's and DD-PBE0's 12 and 15% off (root mean squares). What follows is of the same method in oxides of In, Ga and Zn alone. We found no measurement of single hops in a film, or of H⁻'s, so only H⁺'s long-range diffusion was tested. For H⁺ in crystalline In₂O₃, HSE06's diffusivity at 450 °C was 6 times the measured one, within our bar of 30 times, but its activation energy was 44% (0.21 eV) too high, which misses our bar of 25%. In amorphous InGaZnO₄, HSE06's diffusivity (a geometric mean of eight cells) was off from four measured ones by a factor of 12 (from the logarithms' root mean square), within the bar of 30, being about 12 times too low at 100 °C and 19 times too high at 400. Its activation energy was 54% (0.44 eV) over the slope through those four, which misses the bar of 25%, and the other methods' were 46 to 68% over. The search was widened after the first comparison, in which HSE06 had a factor of 14 and 61%. The four are from one study, by way of a later paper's figure, of films rich in H whose ratio we took to be 1:1:1, and don't lie on one line: deuterium's slope up to 200 °C is 0.89 eV, and H's from 300 °C is 1.29. In crystalline ZnO, where we set no bar as measured slopes disagree, HSE06's diffusivity at 300 °C was about 85 times two measured ones, which traps may lower. Models of films' anneals and transistors' drift that were built on like calculations have missed their tests against measurements.", "cell": {"atoms": "In56 Si4 O92", "side_Å": 12.56, "film's_density_g/cm³": 6.66}, "site": "cell 1, site 115, an O that was chosen at random, apart from its cell's others", "charges": [{"charge": "+1", "start": {"hydrogen_is": "a hydroxyl", "hydrogen": [{"nearest_O_Å": 0.975, "next_O_Å": 2.11, "between_those_O_Å": 2.69, "nearest_O's_metals": "In at 2.23 Å (7 O), In at 2.25 Å (6 O), In at 2.29 Å (6 O)", "Bader_charge_e": 0.58}]}, "search": "18 relaxations at neighbouring places, 36 NEBs and 51 saddles", "hops": [{"hop": "the proton moves to another O", "saddles_on_the_way": 1, "H_moves_Å": [1.06], "film's_change": {"furthest_move": "In by 0.27 Å"}, "saddle": {"its_unstable_mode_moves_most": "H", "hydrogen": [{"nearest_O_Å": 1.189, "next_O_Å": 1.28, "between_those_O_Å": 2.39, "nearest_O's_metals": "In at 2.16 Å (4 O), In at 2.25 Å (6 O), In at 2.29 Å (6 O)", "Bader_charge_e": 0.59}], "atoms_within_3.5_Å_of_the_moving_H_xyz": "H 0.00 0.00 0.00; O 0.45 0.95 -0.55; O -0.89 -0.91 0.08; In -0.50 -0.41 -2.06; O -0.19 0.81 2.25; In -0.83 2.16 0.71; O 0.92 -1.99 -1.49; In -1.94 -0.71 1.98; O 2.94 -0.23 0.78; In -0.41 -3.05 0.00; In 2.65 1.58 -0.50; In 2.61 -2.01 -0.16; O -2.43 0.82 -2.24; In 2.14 0.57 2.61", "imaginary_wavenumber_cm⁻¹": 1048}, "end": {"hydrogen_is": "a hydroxyl", "hydrogen": [{"nearest_O_Å": 0.983, "next_O_Å": 1.98, "between_those_O_Å": 2.66, "nearest_O's_metals": "In at 2.25 Å (4 O), In at 2.31 Å (6 O), In at 2.32 Å (6 O)", "Bader_charge_e": 0.59}]}, "end_over_the_start_eV": {"r²SCAN": 0.26, "HSE06": 0.25, "DD-PBE0": 0.25, "HISS": 0.26, "HSE06, relaxed": 0.24}, "barrier_eV": {"r²SCAN": 0.45, "HSE06": 0.46, "DD-PBE0": 0.47, "HISS": 0.54, "HSE06, relaxed": 0.47}, "barrier's_range_across_methods": {"eV": 0.1, "percent_of_their_mean": 20}, "zero-point_change_eV": -0.12, "rates": {"100 °C": {"prefactor_THz": 220.0, "log10_of_the_rate_per_second": {"r²SCAN": 8.3, "HSE06": 8.1, "DD-PBE0": 8.0, "HISS": 7.0, "HSE06, relaxed": 8.1}, "range_in_decades": 1.3, "H's_rate_over_D's": 4.2}, "250 °C": {"prefactor_THz": 68.0, "log10_of_the_rate_per_second": {"r²SCAN": 9.5, "HSE06": 9.4, "DD-PBE0": 9.3, "HISS": 8.6, "HSE06, relaxed": 9.3}, "range_in_decades": 0.9, "H's_rate_over_D's": 2.9}, "400 °C": {"prefactor_THz": 37.0, "log10_of_the_rate_per_second": {"r²SCAN": 10.2, "HSE06": 10.1, "DD-PBE0": 10.0, "HISS": 9.5, "HSE06, relaxed": 10.1}, "range_in_decades": 0.7, "H's_rate_over_D's": 2.3}}}, {"hop": "the proton moves to another O", "saddles_on_the_way": 1, "H_moves_Å": [0.84], "film's_change": {"furthest_move": "O by 0.46 Å", "bonds_broken": "1 In–O"}, "saddle": {"its_unstable_mode_moves_most": "H", "hydrogen": [{"nearest_O_Å": 1.227, "next_O_Å": 1.23, "between_those_O_Å": 2.4, "nearest_O's_metals": "In at 2.20 Å (4 O), In at 2.33 Å (6 O), In at 2.40 Å (7 O)", "Bader_charge_e": 0.59}], "atoms_within_3.5_Å_of_the_moving_H_xyz": "H 0.00 0.00 0.00; O 0.15 0.81 0.91; O -0.68 -0.72 -0.74; In -1.87 -0.48 1.12; In -0.49 2.40 -0.47; O 0.76 1.49 -1.86; In -0.15 -0.15 -2.81; O -0.74 -2.49 1.31; In -0.17 -2.83 -0.84; In 2.35 0.79 1.67; O 1.18 -1.79 -2.34; O 3.19 0.01 -0.14; O -3.30 0.11 -0.63; O -1.17 -0.40 3.15", "imaginary_wavenumber_cm⁻¹": 1083}, "end": {"hydrogen_is": "a hydroxyl", "hydrogen": [{"nearest_O_Å": 0.989, "next_O_Å": 1.8, "between_those_O_Å": 2.62, "nearest_O's_metals": "In at 2.29 Å (4 O), In at 2.37 Å (6 O), In at 2.47 Å (7 O)", "Bader_charge_e": 0.59}]}, "end_over_the_start_eV": {"r²SCAN": 0.31, "HSE06": 0.24, "DD-PBE0": 0.25, "HISS": 0.21, "HSE06, relaxed": 0.23}, "barrier_eV": {"r²SCAN": 0.5, "HSE06": 0.47, "DD-PBE0": 0.48, "HISS": 0.51, "HSE06, relaxed": 0.46}, "barrier's_range_across_methods": {"eV": 0.05, "percent_of_their_mean": 11}, "zero-point_change_eV": -0.12, "rates": {"100 °C": {"prefactor_THz": 610.0, "log10_of_the_rate_per_second": {"r²SCAN": 8.0, "HSE06": 8.4, "DD-PBE0": 8.3, "HISS": 7.9, "HSE06, relaxed": 8.6}, "range_in_decades": 0.7, "H's_rate_over_D's": 4.4}, "250 °C": {"prefactor_THz": 180.0, "log10_of_the_rate_per_second": {"r²SCAN": 9.4, "HSE06": 9.7, "DD-PBE0": 9.6, "HISS": 9.3, "HSE06, relaxed": 9.8}, "range_in_decades": 0.5, "H's_rate_over_D's": 3.0}, "400 °C": {"prefactor_THz": 94.0, "log10_of_the_rate_per_second": {"r²SCAN": 10.2, "HSE06": 10.4, "DD-PBE0": 10.4, "HISS": 10.1, "HSE06, relaxed": 10.5}, "range_in_decades": 0.4, "H's_rate_over_D's": 2.4}}}, {"hop": "the proton moves to another O", "saddles_on_the_way": 1, "H_moves_Å": [2.13], "film's_change": {"furthest_move": "O by 0.35 Å", "bonds_broken": "1 In–O"}, "saddle": {"its_unstable_mode_moves_most": "H", "hydrogen": [{"nearest_O_Å": 1.176, "next_O_Å": 1.25, "between_those_O_Å": 2.41, "nearest_O's_metals": "In at 2.21 Å (7 O), In at 2.23 Å (6 O), In at 2.39 Å (6 O)", "Bader_charge_e": 0.58}], "atoms_within_3.5_Å_of_the_moving_H_xyz": "H 0.00 0.00 0.00; O -0.21 0.67 -0.95; O -0.07 -0.85 0.92; In 0.38 -1.40 -1.53; In -1.38 1.42 0.78; O 2.22 -1.75 -0.55; In 0.94 -0.39 2.76; O -1.76 -1.55 -1.84; O 0.45 2.78 0.97; O -2.85 -0.27 0.87; O -0.73 1.23 2.80; In -1.71 -2.07 1.77; O 1.66 -0.15 -2.77; O -2.76 1.83 -1.01; In 0.31 1.50 -3.13", "imaginary_wavenumber_cm⁻¹": 928}, "end": {"hydrogen_is": "a hydroxyl", "hydrogen": [{"nearest_O_Å": 0.984, "next_O_Å": 1.73, "between_those_O_Å": 2.66, "nearest_O's_metals": "In at 2.18 Å (6 O), In at 2.26 Å (6 O), In at 2.58 Å (6 O)", "Bader_charge_e": 0.56}]}, "end_over_the_start_eV": {"r²SCAN": 1.01, "HSE06": 0.99, "DD-PBE0": 1.0, "HISS": 1.0, "HSE06, relaxed": 0.99}, "barrier_eV": {"r²SCAN": 1.26, "HSE06": 1.27, "DD-PBE0": 1.28, "HISS": 1.33, "HSE06, relaxed": 1.26}, "barrier's_range_across_methods": {"eV": 0.07, "percent_of_their_mean": 5}, "zero-point_change_eV": -0.14, "rates": {"100 °C": {"prefactor_THz": 2000.0, "log10_of_the_rate_per_second": {"r²SCAN": -1.8, "HSE06": -1.8, "DD-PBE0": -2.0, "HISS": -2.7, "HSE06, relaxed": -1.8}, "range_in_decades": 0.9, "H's_rate_over_D's": 5.1}, "250 °C": {"prefactor_THz": 540.0, "log10_of_the_rate_per_second": {"r²SCAN": 2.6, "HSE06": 2.5, "DD-PBE0": 2.4, "HISS": 1.9, "HSE06, relaxed": 2.6}, "range_in_decades": 0.7, "H's_rate_over_D's": 3.2}, "400 °C": {"prefactor_THz": 280.0, "log10_of_the_rate_per_second": {"r²SCAN": 5.0, "HSE06": 5.0, "DD-PBE0": 4.9, "HISS": 4.5, "HSE06, relaxed": 5.0}, "range_in_decades": 0.5, "H's_rate_over_D's": 2.5}}}]}, {"charge": "−1", "start": {"hydrogen_is": "H on metal", "hydrogen": [{"nearest_O_Å": 2.303, "its_metals": "In at 1.93 Å (5 O), In at 1.97 Å (6 O), In at 2.16 Å (6 O)", "Bader_charge_e": -0.49}]}, "search": "22 relaxations at neighbouring places, 11 NEBs and 19 saddles", "ionising": "It can give electrons to the conduction band, as it becomes a hydroxyl. In r²SCAN the lowest such way found has its top 0.80 eV over the start. That is only an upper bound, and has no rate, since the band lies well over its true edge at this k-point.", "hops": [{"hop": "H moves among the metals", "saddles_on_the_way": 1, "H_moves_Å": [2.27], "film's_change": {"furthest_move": "O by 1.49 Å", "move_over_0.5_Å": "2 O", "bonds_broken": "4 In–O", "bonds_made": "1 In–O"}, "saddle": {"its_unstable_mode_moves_most": "H", "hydrogen": [{"nearest_O_Å": 2.27, "its_metals": "In at 1.88 Å (6 O), In at 2.03 Å (6 O)", "Bader_charge_e": -0.44}], "atoms_within_3.5_Å_of_the_moving_H_xyz": "H 0.00 0.00 0.00; In 0.62 1.76 -0.19; In -2.01 -0.28 -0.17; O -1.40 1.31 1.21; O 2.02 -0.01 -1.08; O -0.99 -1.35 -1.68; In 1.01 -2.01 -1.18; O -1.76 -1.18 1.83; O 1.69 -2.09 0.91; O 2.11 1.43 1.30; O 0.41 1.54 -2.45; Si 1.63 0.44 -2.59; In 0.14 -2.08 2.33; O -2.42 1.63 -1.32; In -1.38 0.51 3.13", "imaginary_wavenumber_cm⁻¹": 25}, "end": {"hydrogen_is": "H on metal", "hydrogen": [{"nearest_O_Å": 2.465, "its_metals": "In at 1.79 Å (5 O), In at 2.00 Å (6 O)", "Bader_charge_e": -0.44}]}, "end_over_the_start_eV": {"r²SCAN": 0.34, "HSE06": 0.2, "DD-PBE0": 0.2, "HISS": 0.03, "HSE06, relaxed": 0.2}, "barrier_eV": {"r²SCAN": 0.51, "HSE06": 0.46, "DD-PBE0": 0.46, "HISS": 0.46, "HSE06, relaxed": 0.47}, "barrier's_range_across_methods": {"eV": 0.06, "percent_of_their_mean": 12}, "zero-point_change_eV": 0.0, "rates": {"100 °C": {"prefactor_THz": 2.5, "log10_of_the_rate_per_second": {"r²SCAN": 5.5, "HSE06": 6.1, "DD-PBE0": 6.1, "HISS": 6.2, "HSE06, relaxed": 6.0}, "range_in_decades": 0.8, "H's_rate_over_D's": 1.1}, "250 °C": {"prefactor_THz": 2.5, "log10_of_the_rate_per_second": {"r²SCAN": 7.5, "HSE06": 7.9, "DD-PBE0": 7.9, "HISS": 8.0, "HSE06, relaxed": 7.8}, "range_in_decades": 0.5, "H's_rate_over_D's": 1.1}, "400 °C": {"prefactor_THz": 2.5, "log10_of_the_rate_per_second": {"r²SCAN": 8.6, "HSE06": 8.9, "DD-PBE0": 8.9, "HISS": 9.0, "HSE06, relaxed": 8.8}, "range_in_decades": 0.4, "H's_rate_over_D's": 1.0}}}]}], "note_on_the_runs": "A run of rough relaxations has up to four, with the time of all and the steps of the longest.", "run_times": ["rough r²SCAN relaxations of a search, in our DFT code, 12 runs (153 atoms): 110 to 2,094 s each on 4 vCPUs (AMD EPYC, Intel Xeon).", "rough r²SCAN bands, with their saddles and descents, in our DFT code, 47 runs (153 atoms): 351 to 6,311 s each on 4 vCPUs (AMD EPYC, AMD EPYC 9755, Intel Xeon).", "r²SCAN saddle search and single point, in our DFT code, 5 runs (153 atoms): 174 to 660 s each on 8 vCPUs (AMD EPYC, Intel Xeon).", "single points in HSE06, DD-PBE0, HISS, with the search for lower states, in our DFT code, 2 runs (153 atoms): 1,017 to 1,037 s each on 16 vCPUs (AMD EPYC 9755).", "HSE06 saddle search and single point, in our DFT code, 4 runs (153 atoms): 26 to 38 s each on one H100.", "r²SCAN relaxation and single point, in our DFT code, 4 runs (153 atoms): 143 to 430 s each on 8 vCPUs (AMD EPYC, Intel Xeon).", "single points in HSE06, DD-PBE0, HISS, with the search for lower states, in our DFT code, 6 runs (153 atoms): 35 to 98 s each on one H100.", "HSE06 relaxation and single point, in our DFT code, 4 runs (153 atoms): 20 to 58 s each on one H100.", "the whole cell's rough r²SCAN force constants, by finite differences, in our DFT code, 3 runs (153 atoms): 130 to 136 s each on one H100.", "the whole cell's rough r²SCAN force constants, by finite differences, in our DFT code, 3 runs (153 atoms): 4,067 to 4,742 s each on 16 vCPUs (AMD EPYC 9755, Intel Xeon 6975P-C)."]}